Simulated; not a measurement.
{"formula": "ZrAsH", "space_group": "P-6m2", "property": "optical response and colour of a metal", "method": {"name": "r²SCAN", "program": "dft", "known_error": "In our tests on 21 metals, its reflectance near 633 nm missed the measured one by 4 percentage points in the median, but by 19 to 28 in copper, TiN and AuAl₂, and in an earlier test by 38 in VN."}, "notes": ["The spectrum is that of independent particles, without local fields or spin–orbit coupling. The free electrons' damping isn't calculated, but taken as 0.1 eV. The transitions between bands are smeared by 0.1 eV, and their lifetimes, which would smooth peaks and dips, are left out.", "A reflectance is a flat surface's at normal incidence, and the colour is that of its mirror reflection in daylight. They and ε are means over polarisations. The film is free-standing and has that mean ε, and the sunlight is AM1.5G. The sphere is far smaller than the wavelength, and a value for a range is a mean over photon energy."], "caution": "Some of these results are doubtful; see the notes after them.", "values": {"unscreened_plasma_energy_of_free_electrons_eV": null, "polarisation_of_plasmon_and_onset": "none, as they are those of the mean ε", "lowest_plasmon_eV": null, "interband_onset_eV": null, "reflectance_percent": {"450 nm": 49, "550 nm": 52, "633 nm": 47, "650 nm": 46}, "permittivity_at_633_nm": {"ε1": 24, "ε2": 13}, "interband_ε2": {"0.5 eV": 6.2, "0.75 eV": 5.5, "1 eV": 5.4, "1.25 eV": 6.9, "1.5 eV": 9.6, "2 eV": 14, "3 eV": 15, "5 eV": 15}, "colour_CIELAB": {"L*": 77, "a*": -4, "b*": 1, "C*": 4}, "sunlight_absorbed_by_an_opaque_piece_percent": 54, "daylight_through_a_10_nm_film_percent": 17, "width_of_hyperbolic_range_eV": 0.0, "absorption_of_a_small_sphere_in_water_um2_per_um3": {"400 to 700 nm": 7.8, "700 to 1350 nm": 1.8}, "mean_interband_ε2_from_800_to_2500_nm": 6.6}, "structure": {"cell": {"a": 3.635, "c": 3.648}, "sites": [["Zr", "1a", 0, 0, 0], ["As", "1d", "1/3", "2/3", 0.5], ["H", "1e", "2/3", "1/3", 0]], "relaxed_in": "r²SCAN", "starting_structure": "a calculated one from the Alexandria database"}, "ground_state": {"method": "r²SCAN", "program": "dft", "energy_above_hull_meV_per_atom": 0, "magnetic_order": "none"}, "notes_on_the_results": {"notes": ["In this method it is a semimetal, whose few free carriers depend on how the Fermi level is smeared. Their plasma energy comes out about 0.2 eV (0.3 across c and 0.0 along c), which is too rough to count as a value, and the plasmon gets none either.", "Up to 8 eV, the mean ε₂ of the transitions between bands has local peaks of 26 at 2.4 eV and 17 at 4.7 eV. It is already over 1 at 0.3 eV, the lowest energy that is looked at, so no onset is given.", "At 633 nm, by axis, ε is 20 + 9.4i across c and 32 + 21i along c. Depending on the polarisation, it reflects 43% across c and 54% along c, a contrast of 10 points by the unrounded values.", "Between 0.5 and 5 eV, a small sphere of it in water absorbs with its most prominent peak at 3.36 eV, where its cross-section for each volume is 21 μm² per μm³ and ε is −0.03 + 9.5i for the polarisation that absorbs most. By 5 eV that cross-section has risen further, to 34. The sphere's plasmon needs ε₁ near −3.5 and a small ε₂.", "From 4.21 eV to 5.10 eV, ε₁ is negative for one polarisation and positive for another, and that is the widest of several such stretches. But to count as hyperbolic it has to be larger in size than ε₂ in both, and no such range is 0.05 eV wide. Within that stretch it comes nearest at 4.92 eV, where ε is 1.4 + 17i across c and −0.99 + 12i along c.", "The remaining notes are on the crystal's structure and ground state.", "The ground state's bands, in r²SCAN, touch or overlap only slightly, and that functional can close a real gap."]}, "run_times": {"this_property": ["r²SCAN single point with independent-particle optics (3 atoms, 12×12×12 k-mesh, 33 bands, k·p interpolation between the k-points): 12 s on 4 vCPUs (AMD EPYC)."]}}